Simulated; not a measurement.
{"subject": "SiGe with S on 1.56% of the Ge sites (3.7×10²⁰ cm⁻³)", "series": ["Dopants on 1.56% of the Ge sites of SiGe (3.7×10²⁰ cm⁻³)", "S on Ge in SiGe"], "host": {"name": "SiGe", "space_group": "F-43m", "conventional_vectors_ang": {"a": [5.547, 0.0, 0.0], "b": [0.0, 5.547, 0.0], "c": [0.0, 0.0, 5.547]}, "about": "Its lattice was relaxed beforehand in our DFT code, with r²SCAN. It's an ordered model of an alloy whose real crystals are usually disordered.", "conduction_edge_at": "0.83 of the way from Γ to X", "valence_edge_at": "Γ"}, "cell": {"about": "One neutral dopant in a periodic cell with the undoped lattice, so the dopants form an ordered array, all of them substitutional, with no pairs, clusters or compensating defects. It doesn't show whether so much can be dissolved, or how much of it would be active in a real sample. In particular, one neutral dopant can't form a negative DX centre by taking another's electron.", "formula": "Ge63Si64S", "nearest_dopants_apart_ang": 15.7, "vectors_ang": [[0.0, 11.094, 11.094], [11.094, 0.0, 11.094], [11.094, 11.094, 0.0]]}, "structure": {"method": "r²SCAN in VASP 6.6.1 (our patched build), on a k-mesh of 3×3×3, through Γ, with our own optimiser. PBEsol first relaxed 6 starts with no symmetry in a cell of 64 atoms: the dopant on its site, with its neighbours moved out or in, with a bond broken in either of two ways, and shaken. r²SCAN then relaxed the lowest few there, each with the symmetry that it nearly had, and the best once more with no symmetry and a bond stretched. The lowest, and up to three others that might be lower at this concentration, were then relaxed in this cell. A form with less symmetry is taken only if it's lower by about 0.03 eV. In r²SCAN, a dopant whose valence differs from the replaced atom's began with a moment, and unless one is given lost it, or was lower without it. A hybrid's own relaxation, which wasn't run, might trap a carrier that this leaves free.", "known_error": "The search can miss a lower form for a dopant with two or more spare electrons. ", "site": "Ge site, beside 4 Si", "point_group": "-43m", "keeps_the_site's_symmetry": true, "dopant's_move_ang": 0.0, "bonds_ang": ["Si 2.473", "Si 2.473", "Si 2.473", "Si 2.473"], "the_replaced_atom's_bonds_ang": ["Si 2.402", "Si 2.402", "Si 2.402", "Si 2.402"], "atoms_near_the_dopant_ang": ["S 0.000 0.000 0.000", "Si 1.428 -1.428 -1.428", "Si -1.428 1.428 -1.428", "Si -1.428 -1.428 1.428", "Si 1.428 1.428 1.428", "Ge 2.774 2.774 -0.012", "Ge -2.774 -2.774 -0.012", "Ge 2.774 -0.012 2.774", "Ge 0.012 -2.774 2.774", "Ge -2.773 -0.012 -2.774", "Ge 0.012 2.773 -2.774", "Ge -0.012 2.774 2.774", "Ge -2.774 0.012 2.774", "Ge -2.773 2.774 0.012", "Ge -0.012 -2.773 -2.773", "Ge 2.773 0.012 -2.774", "Ge 2.774 -2.773 0.012"], "other_forms": [{"energy_over_it_eV": 0.01, "site": "Ge site, beside 4 Si", "point_group": "3m", "keeps_the_site's_symmetry": false, "dopant's_move_ang": 0.27, "bonds_ang": ["Si 2.351", "Si 2.351", "Si 2.351", "Si 2.885"], "moment_bohr_magnetons": 0.63}], "notes": ["Another site or form lies close, and the other methods might prefer it."]}, "lattice_strain": {"method": "r²SCAN in VASP 6.6.1 (our patched build): the doped cell's stress, less the undoped cell's and corrected for the plane waves' cutoff and the forces left on its atoms, over the host's stiffness. This is the strain that would free the cell, to first order, averaged over the dopant's orientations. It includes the free carriers' own effect. The bands below are at the undoped lattice, and the gap's further change is the undoped host's under this strain, in r²SCAN.", "known_error": "Against measured lattices, for 17 dopants in Si, Ge, diamond, GaAs, GaSb and two oxides, the median error in the strain over the dopants' density was 0.25 Å³, or 9%, with every sign right, which passed our check. In those oxides, Nb's in SrTiO₃ was 1% too large, and Sn's in In₂O₃ 37% too small. It has no layered host.", "mean_linear_strain_percent": -0.013, "linear_strain_over_the_dopants'_density_ang3": -0.37, "gap's_further_change_eV": -0.001}, "bands": {"method": "Each method is a self-consistent run in VASP 6.6.1 (our patched build) on the structure above, with a Gaussian smearing of 0.08 eV and no spin–orbit coupling. Our own script unfolds its orbitals by projecting them on the host's Bloch states. A doped cell's band edge is where most of the weight of the host's edge state has gone, so the dopant's own states may lie in the gap beyond it. Where the dopant splits degenerate states, an edge or valley is the mean of those that fold onto one k-point of the cell. Changes are from the same cell with no dopant, and an edge's own shift is against the mean potential at the cores of the host's atoms beyond the dopant's neighbours. A share on an atom is that of the weight within all the atoms' spheres. Carriers count as free where over half of their orbital (or 35%, if that gives a whole number of them) lies on the host's few states nearest the edge, or nearly all on its nearest dozen, and the edge itself holds some. Two filled orbitals that share one such state evenly count as one. The plane waves reach 330 eV, with the PAW files Ge_GW, S_GW and Si_GW. Levels are from the doped cell's valence edge, and their ranges are over the k-points that were run. The dopant's own are the states with over a quarter of their weight on it, within the energies that were looked at. For these levels, an edge that isn't well defined is taken as the undoped cell's, aligned by the potential at the cores, or, in a cell with no free carriers or partly filled band, as its lowest empty level, if that is higher.", "known_error": "Which of a dopant's carriers are bound, and its own levels, weren't checked against measurements, and one dopant in a cell can't be a mixture of charge states. Mo on 6.25% of In₂O₃'s In sites has no free electrons here in HSE06, though measured Mo-doped films have 2 to 5×10²⁰ cm⁻³. In our tests on F in ZnO and Al in Si, a cutoff of 620 eV with finer grids moved the meta-GGAs' change of gap, Fermi level and mass by at most 1%. For Al in 54 atoms of Si, a finer k-mesh moved HSE06's by 3%, 1% and under 1%. The array's shape matters. For 147 dopants in two shapes of cell, scaled to one concentration, r²SCAN's change of gap differed by a median of 0.012 eV (28% of it), and for one in ten by over 0.04 eV, or more than its own size.", "HSE06, a screened hybrid": {"k_mesh": "2×2×2, through Γ", "spin": "It was run without spin.", "outcome": "The dopant mixes so strongly with the host's conduction band that its electrons are neither clearly free nor clearly bound, so they are given no number, Fermi level or mass.", "undoped_gap_eV": 1.092, "conduction_edge": {"note": "It isn't well defined, since the dopant spreads its weight over levels that lie well apart.", "split_between": [{"shift_eV": -0.293, "weight_percent": 33}, {"shift_eV": 0.035, "weight_percent": 37}, {"shift_eV": 0.162, "weight_percent": 29}]}, "valence_edge": {"shift_eV": -0.045, "weight_kept_percent": 97, "on_the_dopant_percent": 0.6}, "gap_between_the_cell's_filled_and_empty_bands_at_the_k_points_run_eV": 0.164, "next_valleys": [{"band": "conduction", "at": "L", "from_the_edge_when_undoped_eV": 0.427, "change_eV": null}], "conduction_band_at_the_level_that_one_electron_for_each_dopant_would_reach": {"slope_over_the_undoped_band's": 0.95, "at_each_pair_of_k_points": [0.96, 0.95], "with_only_the_seven_nearest_put_down_to_the_array": 0.91, "with_the_array's_own_slowing": 0.82, "weight_kept_percent": 75, "on_the_dopant_percent": 2.5, "mostly_in_its_shell": "s", "on_the_replaced_atom_when_undoped_percent": 0.8}, "impurity_bands_in_the_gap": [{"range_at_its_few_k_points_eV": [0.48, 0.94], "on_the_dopant_percent": 13, "on_its_neighbours_percent": 33, "can_hold_electrons": 2}], "energies_looked_at_eV": [-1.0, 3.0], "notes": ["Its k-mesh is too coarse to give a wide band's mean level or filling, and may part one such band into several entries."]}, "r²SCAN, a meta-GGA": {"k_mesh": "5×5×5, through Γ", "spin": "It was run without spin.", "outcome": "The dopant mixes so strongly with the host's conduction band that its electrons are neither clearly free nor clearly bound, so they are given no number, Fermi level or mass.", "undoped_gap_eV": 0.774, "conduction_edge": {"note": "It isn't well defined, since the dopant spreads its weight over levels that lie well apart.", "split_between": [{"shift_eV": -0.199, "weight_percent": 45}, {"shift_eV": 0.041, "weight_percent": 24}, {"shift_eV": 0.174, "weight_percent": 30}]}, "valence_edge": {"shift_eV": -0.045, "weight_kept_percent": 97, "on_the_dopant_percent": 0.6}, "gap_between_the_cell's_filled_and_empty_bands_at_the_k_points_run_eV": 0.008, "next_valleys": [{"band": "conduction", "at": "L", "from_the_edge_when_undoped_eV": 0.421, "change_eV": null}], "impurity_bands_in_the_gap": [{"mean_eV": 0.66, "range_eV": [0.29, 0.78], "filled_percent": 95, "on_the_dopant_percent": 14, "on_its_neighbours_percent": 33, "can_hold_electrons": 2}], "energies_looked_at_eV": [-1.0, 2.6]}, "TASK, a meta-GGA made for band gaps": {"k_mesh": "5×5×5, through Γ", "spin": "It was run without spin.", "outcome": "The dopant mixes so strongly with the host's conduction band that its electrons are neither clearly free nor clearly bound, so they are given no number, Fermi level or mass.", "undoped_gap_eV": 1.105, "conduction_edge": {"note": "It isn't well defined, since the dopant spreads its weight over levels that lie well apart.", "split_between": [{"shift_eV": -0.261, "weight_percent": 38}, {"shift_eV": 0.014, "weight_percent": 22}, {"shift_eV": 0.162, "weight_percent": 38}]}, "valence_edge": {"shift_eV": -0.049, "weight_kept_percent": 97, "on_the_dopant_percent": 0.6}, "gap_between_the_cell's_filled_and_empty_bands_at_the_k_points_run_eV": 0.052, "next_valleys": [{"band": "conduction", "at": "L", "from_the_edge_when_undoped_eV": 0.541, "change_eV": null}], "impurity_bands_in_the_gap": [{"mean_eV": 0.93, "range_eV": [0.57, 1.05], "filled_percent": 97, "on_the_dopant_percent": 15, "on_its_neighbours_percent": 35, "can_hold_electrons": 2}], "energies_looked_at_eV": [-1.1, 3.0]}, "LAK, a meta-GGA made for gaps and bonding": {"k_mesh": "5×5×5, through Γ", "spin": "It was run without spin.", "outcome": "The dopant mixes so strongly with the host's conduction band that its electrons are neither clearly free nor clearly bound, so they are given no number, Fermi level or mass.", "undoped_gap_eV": 1.111, "conduction_edge": {"note": "It isn't well defined, since the dopant spreads its weight over levels that lie well apart.", "split_between": [{"shift_eV": -0.256, "weight_percent": 33}, {"shift_eV": 0.015, "weight_percent": 29}, {"shift_eV": 0.146, "weight_percent": 36}]}, "valence_edge": {"shift_eV": -0.045, "weight_kept_percent": 98, "on_the_dopant_percent": 0.6}, "gap_between_the_cell's_filled_and_empty_bands_at_the_k_points_run_eV": 0.071, "next_valleys": [{"band": "conduction", "at": "L", "from_the_edge_when_undoped_eV": 0.451, "change_eV": null}], "impurity_bands_in_the_gap": [{"mean_eV": 0.92, "range_eV": [0.58, 1.04], "filled_percent": 98, "on_the_dopant_percent": 15, "on_its_neighbours_percent": 37, "can_hold_electrons": 2}], "energies_looked_at_eV": [-1.0, 2.9]}}, "run_times": ["PBEsol relaxation of a doped cell in VASP, 6 runs (64 atoms): 195 to 522 s each on 8 vCPUs (AMD EPYC, Intel Xeon).", "r²SCAN relaxation of a doped cell in VASP, 3 runs (64 atoms): 572 to 2,521 s each on 16 vCPUs (Intel Xeon).", "r²SCAN relaxation of a doped cell in VASP, 3 runs (64 to 128 atoms): 940 to 2,270 s each on 32 vCPUs (AMD EPYC).", "r²SCAN bands of the doped cell in VASP (128 atoms): 1,114 s on 32 vCPUs (AMD EPYC).", "r²SCAN stress of the doped cell in VASP (128 atoms): 1,910 s on 32 vCPUs (AMD EPYC).", "r²SCAN stress of the undoped cell in VASP (128 atoms): 1,662 s on 32 vCPUs (AMD EPYC).", "r²SCAN bands of the undoped cell in VASP (128 atoms): 1,457 s on 32 vCPUs (Intel Xeon).", "TASK bands of the doped cell in VASP (128 atoms): 1,178 s on 32 vCPUs (AMD EPYC).", "TASK bands of the undoped cell in VASP (128 atoms): 1,346 s on 32 vCPUs (AMD EPYC).", "LAK bands of the doped cell in VASP (128 atoms): 1,194 s on 32 vCPUs (Intel Xeon).", "LAK bands of the undoped cell in VASP (128 atoms): 1,704 s on 32 vCPUs (AMD EPYC).", "HSE06 bands of the doped cell in VASP (128 atoms): 12,746 s on 32 vCPUs (AMD EPYC).", "HSE06 bands of the undoped cell in VASP (128 atoms): 9,021 s on 32 vCPUs (Intel Xeon).", "HSE06 bands of the undoped cell with carriers in a uniform background in VASP (128 atoms): 10,440 s on 32 vCPUs (AMD EPYC)."]}